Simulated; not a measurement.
{"formula": "NdBi(PO4)2", "space_group": "I-4m2", "property": "relaxed structure and formation energy", "method": {"name": "r²SCAN", "program": "Our DFT code, and our DFT code for spin–orbit coupling", "known_error": "On compounds of trivalent lanthanides with 4f in the core in our tests, it missed measured volumes by 1.5% and five formation enthalpies by 0.1 eV per atom on average. Its competing phases and elements may have used any of our builds. Put on one zero, their energies agreed within 0.13 meV per atom in nine of ten, but about one magnetic run in fifty ended in another state."}, "notes": ["A learned potential took the relaxation's first steps, and DFT finished it. No distortion of lower symmetry was looked for, except any that an order of spins or orbitals brings, so the crystal may be unstable against one.", "The values with spin–orbit coupling rest on a further run, with no atom moved. All the others leave it out. In our tests on four compounds of Pb, formation energies lay 0.12 eV per atom below measured enthalpies on average without the coupling, and 0.03 below with it.", "The hull is built from a list of measured and predicted phases of these elements, in the same method. Most of those were relaxed by a learned potential and then loosely by DFT, which in a few left the potential's cell as it was.", "A label such as P1 counts that element's sites, in the structure's order.", "Our list of phases has no other structure of this formula, so none was compared.", "Nd is calculated as trivalent, with its 4f electrons held in the core, so their moment and levels are left out. Its PAW file is pslibrary's, regenerated with an added f projector that was set by agreement with VASP.", "The gap in r²SCAN is usually too narrow, but the 4f levels that are left out, above all Pr's and Tb's, can really lie inside a wide gap, and make the real one narrower still.", "With spin–orbit coupling a gap in r²SCAN is usually too narrow, so it needn't be nearer the real one than the gap without."], "values": {"formation_energy_eV_per_atom": -2.649, "energy_above_hull_meV_per_atom": 24, "band_gap_eV": 5.34, "gap_is_direct": true, "least_direct_gap_eV": 5.34, "density_g_per_cm3": 5.74, "volume_Å3_per_atom": 13.1, "magnetic_order_without_4f_moments": "none", "formation_energy_with_spin_orbit_eV_per_atom": -2.6, "band_gap_with_spin_orbit_eV": 4.05, "least_direct_gap_with_spin_orbit_eV": 4.09, "dimensions_of_bonding": 3, "is_polar": false, "nearest_neighbours_Å": {"P–O": 1.54, "Bi–O": 2.42, "Nd–O": 2.42}, "neighbours": {"Nd": "8 O (4 at 2.42 and 4 at 2.46 Å) [distorted NdO₈ triangular dodecahedron]", "Bi": "8 O (4 at 2.42 and 4 at 2.47 Å) [distorted BiO₈ triangular dodecahedron]", "P1": "4 O at 1.55 Å", "P2": "4 O at 1.54 Å", "O1": "1 P at 1.55 Å, 1 Bi at 2.42 Å and 1 Nd at 2.46 Å", "O2": "1 P at 1.54 Å, 1 Nd at 2.42 Å and 1 Bi at 2.47 Å"}, "shortest_distances_of_other_pairs_Å": {"Nd–Bi": 3.88}, "lowest_mixture_of_other_formulas": [{"formula": "BiPO4", "space_group": "P2_1/c", "share_of_atoms": 0.5, "formation_energy_eV_per_atom": -2.089, "structure_is_from": "the Materials Project"}, {"formula": "NdPO4", "space_group": "P2_1/c", "share_of_atoms": 0.5, "formation_energy_eV_per_atom": -3.257, "structure_is_from": "the Materials Project"}], "energy_above_that_mixture_meV_per_atom": 24}, "structure": {"cell": {"a": 7.117, "c": 6.208}, "sites": [["Nd", "2a", 0, 0, 0], ["Bi", "2c", 0, 0.5, 0.25], ["P", "2b", 0, 0, 0.5], ["P", "2d", 0, 0.5, 0.75], ["O", "8i", 0.1703, 0, 0.6544], ["O", "8i", 0.329, 0, 0.0968]], "relaxed_in": "r²SCAN", "before_relaxation": {"source": "a calculated one, made by putting other elements into a structure from the Materials Project or the Crystallography Open Database and relaxing it with the learned potential PET-OMat", "space_group": "I-4m2", "cell": {"a": 7.187, "c": 6.238}, "sites": [["Nd", "2a", 0, 0, 0], ["Bi", "2c", 0, 0.5, 0.25], ["P", "2b", 0, 0, 0.5], ["P", "2d", 0, 0.5, 0.75], ["O", "8i", 0.1696, 0, 0.6559], ["O", "8i", 0.329, 0, 0.096]]}}, "notes_on_the_results": {"notes": ["Through its 8 O, Nd shares edges with 4 Bi and 2 P, and corners with 4 P. Through its 8 O, Bi shares edges with 4 Nd and 2 P, and corners with 4 P. Through its 4 O, P1 shares edges with 2 Nd, and corners with 4 Bi. Through its 4 O, P2 shares edges with 2 Bi, and corners with 4 Nd.", "The formation energy is relative to double hcp Nd, rhombohedral Bi, black P (measured enthalpies usually start from red P or else from white P, which lies higher) and O₂ molecules.", "Formation energies here have false steps from one lanthanide to the next. In our tests against measurement, and relative to La₂O₃, the sesquioxides in plain r²SCAN are bound too weakly by 0.4 eV for each Pr, 0.25 for Nd and 0.1 for Sm, and too strongly for Tb to Tm. The steps are smaller in alloys. The energy above the hull mostly cancels these steps. These calculations overstate the lanthanides' contraction. In our r²SCAN tests against measured cells, insulators' volumes were typically 2% too large with Pr or Nd and 1 to 2% too small with Dy to Tm, against 0.5% too large with Y, La or Lu.", "No moments survive from a start with parallel spins.", "The band gap is direct, at the zone-boundary point k = (0.5, 0.5, 0). Here k is in the reciprocal axes of the conventional cell.", "The earlier builds can't add it with PAW files that hold 4f electrons in the core. The two runs' gaps are 4.05 eV with the coupling and 5.34 eV without it, and the gap that is given adds that change to the ground state's own."]}, "run_times": {"relaxation_and_ground_state": ["The learned potential PET-OMat, first guess at the structure, which DFT may not use (12 atoms): 10 s on 4 vCPUs (AMD EPYC).", "Our DFT code, r²SCAN single point, 2 runs (12 atoms): 9 s (256 k-points) and 16 s (4×4×4 k-mesh, spin-polarised) on 4 vCPUs (Intel Xeon).", "Our DFT code, r²SCAN relaxation (12 atoms, 4×4×4 k-mesh, 6 steps): 17 s on 4 vCPUs (Intel Xeon).", "Our DFT code, r²SCAN single point with band energies, 2 runs (12 atoms, 4×4×4 k-mesh): 19 s (bands at 36 k-points) and 25 s (bands at 60 k-points) on 4 vCPUs (Intel Xeon).", "Our DFT code, r²SCAN single point with band energies (12 atoms, 45 k-points, bands at 6 k-points): 22 s on 4 vCPUs (Intel Xeon).", "Our DFT code, r²SCAN+SOC single point with band energies (12 atoms, 45 k-points, bands at 6 k-points, with a search for the band edges over many further k-points): 1.8 min on 4 vCPUs (Intel Xeon).", "Together these used 15 vCPU-minutes."]}}